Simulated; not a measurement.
{"formula": "SrCu2F8", "space_group": "I422", "property": "surface energy and band edges", "of": {"face": "(1 0 1)", "termination": "F, with F at 1.13 Å beneath it as cut"}, "method": {"name": "r²SCAN on a slab", "program": "dft"}, "notes": ["The cut isn't flat, but goes round some atoms.", "The cut breaks 6.1 Sr–F (2.50 Å) bonds per nm², for the two new faces together.", "The slab is bare and stoichiometric. A learned potential (PET-OMat) chose its cut and starting positions, from which r²SCAN relaxed it.", "The remaining notes are on the crystal's structure and ground state.", "In our tests on oxides and fluorides of Cu or Ag that is beyond divalent, the gap in r²SCAN was typically 45 to 65% narrower than HSE06's, which may itself be too wide."], "caution": "Some of these results are doubtful; see the notes after them.", "structure": {"cell": {"a": 5.426, "c": 10.891}, "sites": [["Sr", "2a", 0, 0, 0], ["Cu", "4d", 0, 0.5, 0.25], ["F", "16k", 0.1596, 0.3334, 0.8626]], "relaxed_in": "r²SCAN", "starting_structure": "a calculated one, made by putting other elements into a structure from the Materials Project or the Crystallography Open Database and relaxing it with the learned potential PET-OMat", "slab": {"atoms": 33, "thickness_A": 14.6, "surface_cell": {"a": 5.43, "b": 6.66, "gamma": 114.0}}}, "values": {"surface_energy_J_per_m2": null, "ionisation_energy_eV": null, "electron_affinity_eV": null}, "ground_state": {"method": "r²SCAN", "program": "dft", "energy_above_hull_meV_per_atom": 61, "magnetic_order": "none"}, "notes_on_the_results": {"notes": ["More than 3.5 Å below the face, neighbouring atoms move 0.5 Å against each other as the slab relaxes, so it may no longer be a piece of this crystal. So its figures are unreliable, and none is given as a value.", "The remaining notes are on the crystal's structure and ground state.", "Another structure of this formula, one from Alexandria in space group C2, lies 7 meV per atom below the crystal."], "on_the_method": {"known_error": "None applies, since it gives no value."}}, "run_times": {"this_property": ["The learned potential PET-OMat, first guess at the structure, which DFT may not use (11 atoms): 7 s on 4 vCPUs (AMD EPYC).", "The learned potential PET-OMat, screening and relaxations of candidate slabs, 3 runs (at most 128 atoms): from 1.9 min (1 face) to 13 min (12 faces) on 16 vCPUs (AMD EPYC), summing to 18 min.", "r²SCAN relaxation in a fixed cell, 4 runs (9 k-points, cell with vacuum): from 20 s (33 atoms, 5 steps) to 49 s (66 atoms, 6 steps) on 16 vCPUs, summing to 2.3 min.", "r²SCAN relaxation in a fixed cell (22 atoms, 9 k-points, cell with vacuum, 5 steps): 22 s on 4 vCPUs (Intel Xeon).", "r²SCAN single point, 3 runs (cell with vacuum): from 20 s (33 atoms, 16 k-points) to 43 s (66 atoms, 12 k-points) on 16 vCPUs (Intel Xeon), summing to 91 s.", "r²SCAN single point, 6 runs: from 10 s (11 atoms, 80 k-points) to 61 s (33 atoms, 16 k-points, cell with vacuum) on 4 vCPUs, summing to 2.4 min.", "r²SCAN single point with band energies, 2 runs (cell with vacuum): 43 s (33 atoms, 16 k-points, bands at 28 k-points) and 1.7 min (66 atoms, 12 k-points, bands at 16 k-points) on 16 vCPUs (Intel Xeon).", "r²SCAN single point with band energies (11 atoms, 75 k-points, bands at 1 k-point): 6 s on 4 vCPUs (Intel Xeon).", "HSE06 single point with band energies (11 atoms, 75 k-points, bands at 4 k-points): 28 s on 16 vCPUs (Intel Xeon).", "HSE06 single point (22 atoms, 9 k-points, cell with vacuum): 31 s on 16 vCPUs (Intel Xeon).", "Together these used 6.9 vCPU-hours.", "These runs were for 3 cuts of its faces together."]}}